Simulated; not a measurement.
{"formula": "FrCdCmSe3", "space_group": "Cmcm", "property": "electric field gradients and quadrupole couplings", "method": {"name": "r²SCAN+rVV10", "program": "dft", "known_error": "In our tests on 74 crystals, none a known magnet or with a U, 83 quadrupole couplings lay typically 10% from the measured ones, but small ones can be far off, and in four salts with nearly degenerate d orbitals Fe's Mössbauer splittings were mostly 1.6 to 3 times too large."}, "notes": ["The gradients are for atoms at rest. Vzz is the tensor's principal value of largest size. A site's number counts its element's sites in the structure's order.", "Spin–orbit coupling is left out, which can move the gradients at and beside Cm. In our tests it moved some heavy elements' by next to nothing, and Bi's in Bi₂Se₃ by over half.", "We haven't compared a gradient at Fr with measurement, so the known error doesn't cover it.", "The gradients are those of the magnetic state, whose order, uneven filling of the orbitals or slight distortion can give a site a gradient or an asymmetry that the structure's symmetry forbids. Where it makes a site's atoms differ, the largest is given.", "The remaining notes are on the crystal's structure and ground state.", "Nearly all the compounds of Cm and Fr from which the hull is built are copies of like elements' compounds, so a missing competing phase is likelier than usual.", "The gap in r²SCAN+rVV10 is typically 20 to 30% too narrow, by our tests.", "With spin–orbit coupling a gap in r²SCAN+rVV10 is usually too narrow, so it needn't be nearer the real one than the gap without.", "r²SCAN+rVV10 can choose the wrong magnetic order, or give one to a crystal that really has none."], "caution": "Some of these results are doubtful; see the notes after them.", "values": {"sites": {"Fr": {"Vzz_1e21_V_per_m2": 12.5, "asymmetry": 0.09}, "Cd": {"Vzz_1e21_V_per_m2": -7.35, "asymmetry": 0.02, "Vzz_axis": "along c"}, "Cm": {"Vzz_1e21_V_per_m2": null}, "Se1": {"Vzz_1e21_V_per_m2": -9.55, "asymmetry": 0.94}, "Se2": {"Vzz_1e21_V_per_m2": 17.0, "asymmetry": 0.08}}}, "structure": {"cell": {"a": 4.318, "b": 16.114, "c": 11.257}, "sites": [["Fr", "4c", 0, 0.2578, 0.25], ["Cd", "4c", 0, 0.542, 0.25], ["Cm", "4a", 0, 0, 0], ["Se", "4c", 0, 0.9424, 0.25], ["Se", "8f", 0, 0.3798, 0.5476]], "relaxed_in": "r²SCAN+rVV10", "starting_structure": "a guess, made by putting other elements into another crystal's structure, with its cell estimated from like compounds, by learned potentials and a fit to DFT's volumes"}, "ground_state": {"method": "r²SCAN+rVV10", "program": "dft", "energy_above_hull_meV_per_atom": 0, "magnetic_order": "antiferromagnetic"}, "notes_on_the_results": {"notes": ["In 10²¹ V/m², Vzz comes out as +14.6 (asymmetry 0.59) at Cm. That isn't given as a value, since the f shell may be partly filled, and this calculation can't be relied on for which of its orbitals are filled.", "Where the asymmetry is near 1, Vzz's sign and axis say little.", "The remaining notes are on the crystal's structure and ground state.", "The ground state's band edges weren't searched for again with spin–orbit coupling, so its gap with that may be too wide."]}, "run_times": {"this_property": ["r²SCAN+rVV10 single point with electric field gradients (24 atoms, 72 k-points, spin-polarised): 2.3 min on 16 vCPUs (Intel Xeon)."]}}